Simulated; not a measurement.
{"formula": "LaInGa", "space_group": "P3m1", "property": "electric field gradients and quadrupole couplings", "method": {"name": "r²SCAN", "program": "dft", "known_error": "In our tests on 74 crystals, 83 quadrupole couplings of various elements lay typically 10% from the measured ones, and within 25% four times in five, though small ones can be far off."}, "notes": ["The gradients are for atoms at rest. Vzz is the tensor's principal value of largest size. A coupling is the size of eQVzz/h, for the isotope's tabulated quadrupole moment Q (Stone, IAEA, INDC(NDS)-0833, 2021).", "Spin–orbit coupling is left out, which can move the gradients at and beside In. In our tests it moved some heavy elements' by next to nothing, and Bi's in Bi₂Se₃ by over half."], "caution": "Some of these results are doubtful; see the notes after them.", "structure": {"cell": {"a": 4.539, "c": 4.531}, "sites": [["La", "1a", 0, 0, 0], ["In", "1b", "1/3", "2/3", 0.4775], ["Ga", "1c", "2/3", "1/3", 0.5699]], "relaxed_in": "r²SCAN", "starting_structure": "a calculated one from the Alexandria database"}, "values": {"sites": {"La": {"Vzz_1e21_V_per_m2": 3.82, "asymmetry": 0.0, "isotope": "139La", "quadrupole_coupling_size_MHz": 19.0, "highest_NQR_line_MHz": 4.08}, "In": {"Vzz_1e21_V_per_m2": 0.74, "asymmetry": 0.0, "isotope": "115In", "quadrupole_coupling_size_MHz": 13.9, "highest_NQR_line_MHz": 2.31}, "Ga": {"Vzz_1e21_V_per_m2": 0.89, "asymmetry": 0.0, "Vzz_axis": "along c", "isotope": "69Ga", "quadrupole_coupling_size_MHz": 3.68, "highest_NQR_line_MHz": 1.84}}}, "ground_state": {"method": "r²SCAN", "program": "dft", "energy_above_hull_meV_per_atom": 39, "magnetic_order": "none"}, "notes_on_the_results": {"notes": ["By Löwdin's projections, Ga's p orbital along the axis of Vzz holds 0.83 electrons, and the two across it 0.77 each on average. These counts move charge from anions to cations, so they compare only between sites with like neighbours, and to about 0.03 electron. In our tests an imbalance of under 0.2 electron followed the gradient poorly.", "At La and In, a coarser mesh of k-points may change the gradient by up to a quarter, or by 0.04 × 10²¹ V/m² where it is small."]}, "run_times": {"this_property": ["r²SCAN single point with electric field gradients (3 atoms, 14,700 k-points): 26 s on 16 vCPUs (AMD EPYC).", "r²SCAN single point with electric field gradients (3 atoms, 4,860 k-points): 37 s on 4 vCPUs (AMD EPYC).", "r²SCAN single point (3 atoms, 15×15×15 k-mesh): 31 s on 4 vCPUs (AMD EPYC).", "Together these used 11 vCPU-minutes."]}}